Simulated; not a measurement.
{"formula": "Ta2Rh2GaSb", "space_group": "I-42d", "property": "electric field gradients and quadrupole couplings", "method": {"name": "r²SCAN", "program": "dft", "known_error": "In our tests on 74 crystals, 83 quadrupole couplings of various elements lay typically 10% from the measured ones, and within 25% four times in five, though small ones can be far off."}, "notes": ["The gradients are for atoms at rest. Vzz is the tensor's principal value of largest size. A coupling is the size of eQVzz/h, for the isotope's tabulated quadrupole moment Q (Stone, IAEA, INDC(NDS)-0833, 2021).", "Spin–orbit coupling is left out, which can move the gradients at and beside Ta and Sb. In our tests it moved some heavy elements' by next to nothing, and Bi's in Bi₂Se₃ by over half.", "The remaining notes are on the crystal's structure and ground state.", "In an intermetallic compound, boride, carbide or silicide of a transition metal, the gap in r²SCAN can be too wide as well as too narrow."], "caution": "Some of these results are doubtful; see the notes after them.", "structure": {"cell": {"a": 6.063, "c": 12.086}, "sites": [["Ta", "8c", 0, 0, 0.244], ["Rh", "8d", 0.2476, 0.25, 0.125], ["Ga", "4a", 0, 0, 0], ["Sb", "4b", 0, 0, 0.5]], "relaxed_in": "r²SCAN", "starting_structure": "a calculated one from the Open Quantum Materials Database"}, "values": {"sites": {"Ta": {"Vzz_1e21_V_per_m2": 6.09, "asymmetry": 0.97, "isotope": "181Ta", "quadrupole_coupling_size_MHz": 466, "highest_NQR_line_MHz": 89.8}, "Rh": {"Vzz_1e21_V_per_m2": -4.93, "asymmetry": 0.99}, "Ga": {"Vzz_1e21_V_per_m2": -1.14, "asymmetry": 0.0, "isotope": "69Ga", "quadrupole_coupling_size_MHz": 4.73, "highest_NQR_line_MHz": 2.36}, "Sb": {"Vzz_1e21_V_per_m2": 1.65, "asymmetry": 0.0, "Vzz_axis": "along c", "isotope": "121Sb", "quadrupole_coupling_size_MHz": 21.7, "highest_NQR_line_MHz": 6.52}}}, "ground_state": {"method": "r²SCAN", "program": "dft", "energy_above_hull_meV_per_atom": 21, "magnetic_order": "none"}, "notes_on_the_results": {"notes": ["By Löwdin's projections, Sb's p orbital along the axis of Vzz holds 1.20 electrons, and the two across it 1.20 each on average. These counts move charge from anions to cations, so they compare only between sites with like neighbours, and to about 0.03 electron. In our tests an imbalance of under 0.2 electron followed the gradient poorly.", "Where the asymmetry is near 1, Vzz's sign and axis say little."]}, "run_times": {"this_property": ["r²SCAN single point with electric field gradients (12 atoms, 200 k-points): 23 s on 4 vCPUs (AMD EPYC).", "r²SCAN single point (12 atoms, 200 k-points): 25 s on 4 vCPUs (AMD EPYC).", "Together these used 3.2 vCPU-minutes."]}}